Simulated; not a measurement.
{"formula": "CdCr2Se4", "space_group": "Fd-3m", "property": "the electronic and static permittivities, Born charges and optical vibrations at Γ", "method": {"name": "the dielectric response, starting from the crystal as relaxed in r²SCANh", "program": "our DFT code", "run_in": "r²SCAN, with HSE06's ε∞", "as_run": ["A magnet's response isn't set up here in r²SCANh, so the crystal was relaxed again in r²SCAN. Its cell is then 0.3% larger, and its gap on the k-mesh is 0.89 eV."], "in_general": "Perturbation theory gives the electronic permittivity and, except in most magnets, the Born charges. Where it can't take the ground state's functional, another stands in. Harmonic vibrations give the ions' part. Against measurements, r²SCAN's electronic permittivity was typically 5% off (HSE06's 2%), at worst 31% high or 66% low, and the top frequency 3%. Across 120 crystals, r²SCAN's static permittivity was typically 4% off below 20, and 21% above. Our DFT code gives the electrons' response and force constants. A repeat uses VASP. Our own scripts take slopes where runs give only forces or Berry phases, impose symmetry and sum rules, find the modes, and apply Gonze and Lee's formulas.", "caveats": ["Our DFT code calculated the vibrations at Γ and the Born charges in r²SCAN, from the forces and the Berry phases with atoms moved, for the relaxed crystal, in its magnetic order. Perturbation theory here doesn't take that functional with spin, so the electronic permittivity is HSE06's, on the same structure. In our tests HSE06's electronic permittivity was 5% below the measured one in MnO, and 7 to 25% below PBEsol+U's in four oxides."]}, "notes": ["A magnet's response isn't set up here in r²SCANh, so the crystal was relaxed again in r²SCAN. Its cell is then 0.3% larger, and its gap on the k-mesh is 0.89 eV.", "Our DFT code calculated the vibrations at Γ and the Born charges in r²SCAN, from the forces and the Berry phases with atoms moved, for the relaxed crystal, in its magnetic order. Perturbation theory here doesn't take that functional with spin, so the electronic permittivity is HSE06's, on the same structure. In our tests HSE06's electronic permittivity was 5% below the measured one in MnO, and 7 to 25% below PBEsol+U's in four oxides."], "values": {"electronic_permittivity": "8.77 (in HSE06, on the structure from r²SCAN)", "static_permittivity": 11.3, "refractive_index": "2.961 (in HSE06, on the structure from r²SCAN)", "birefringence": "0 (in HSE06, on the structure from r²SCAN)", "lowest_optical_vibration_at_Γ_in_cm⁻¹": "80 (in r²SCAN)", "highest_vibration_at_Γ_without_the_longitudinal_shift_in_cm⁻¹": "289 (in r²SCAN)", "highest_vibration_at_Γ_with_the_longitudinal_shift_in_cm⁻¹": 289}, "structure": {"origin_choice": 2, "cell": {"a": 10.801}, "sites": [["Cd", "8a", 0.125, 0.125, 0.125], ["Cr", "16d", 0.5, 0.5, 0.5], ["Se", "32e", 0.2645, 0.2645, 0.2645]], "relaxed_in": "r²SCANh", "starting_structure": "a measured one from the Crystallography Open Database"}, "notes_on_the_results": {"notes": ["Electronic permittivity ε∞, with the ions held: 8.77. Well below the gap and above the vibrations, the mean gives a refractive index of 2.961.", "Born charges in e, as means over directions: Cd +2.33, Cr +2.02 (principal values +1.22, +1.22 and +3.62), Se −1.59.", "Static permittivity, with the ions free and the cell held: 11.3. Of the 2.58 that the ions add to the mean, 1.50 comes from the vibration at 256 cm⁻¹ (kinetic energy 77% Cr and 23% Se), 0.72 from that at 80 cm⁻¹ (50% Cd, 38% Se and 12% Cr) and 0.25 from that at 185 cm⁻¹ (55% Se, 29% Cd and 16% Cr). The polar vibrations' mean frequency, weighted by what each adds and taken over inverse squares, is 134 cm⁻¹.", "Optical vibrations at Γ, without the longitudinal shift, in cm⁻¹: 80* (×3), 83 (×3), 90 (×3), 137 (×3), 146 (×2), 148 (×2), 164 (×3), 185* (×3), 212 (×3), 214, 227 (×2), 231, 236 (×3), 256* (×3), 282* (×3), 289. Those marked * are infrared-active. The lowest one's kinetic energy is 50% Cd, 38% Se and 12% Cr, and the highest one's 92% Cr. With the field that a long polar wave brings, the polar vibrations reach 287 cm⁻¹ at most, so the highest frequency is still the 289 of one that isn't polar.", "For comparison, the crystal was relaxed again and calculated wholly in PBEsol, with a U of 2.8 eV on Cr. Its volume there is 1.3% smaller. That gives a mean electronic permittivity of 11.93 and a static one of 13.8, with the lowest vibration at 77 cm⁻¹."]}, "run_times": {"this_calculation": ["Our DFT code, r²SCAN single point, 3 runs (14 atoms, spin-polarised): from 21 s (3×3×3 k-mesh) to 42 s (128 k-points) on 4 vCPUs (Intel Xeon), summing to 1.7 min.", "Our DFT code, r²SCAN relaxation (14 atoms, 4×4×4 k-mesh, spin-polarised, 5 steps): 30 s on 16 vCPUs (Intel Xeon).", "Our DFT code, r²SCAN single point with band energies (14 atoms, 5×5×5 k-mesh, bands at 33 k-points, spin-polarised): 24 s on 16 vCPUs (AMD EPYC).", "Our DFT code, r²SCAN single point with band energies (14 atoms, 5×5×5 k-mesh, bands at 12 k-points, spin-polarised): 61 s on 4 vCPUs (Intel Xeon).", "Our DFT code, r²SCAN finite-difference Γ-point phonons with their ground state (14 atoms, 4×4×4 k-mesh, spin-polarised): 66 s on 16 vCPUs (AMD EPYC).", "Our DFT code, r²SCAN single point with Berry-phase polarisation, 5 runs (14 atoms, 5×5×5 k-mesh, spin-polarised): 36 s to 2.3 min each on 16 vCPUs, summing to 8.1 min.", "Our DFT code, HSE06 single point (14 atoms, 3×3×3 k-mesh, spin-polarised): 2.4 min on 16 vCPUs (Intel Xeon).", "Our DFT code, HSE06 DFPT permittivity and Born charges with their ground state (14 atoms, 3×3×3 k-mesh, 6×6×6 k-mesh for the field's response in a reduced basis, 2×2×2 k-mesh for the exact exchange in that response, spin-polarised): 24 min on 32 vCPUs (Intel Xeon).", "Our DFT code, PBEsol+U single point, 14 runs (14 atoms, spin-polarised): from 9 s (16 k-points, light settings) to 39 s (3×3×3 k-mesh) on 4 vCPUs (Intel Xeon), summing to 4.7 min.", "Our DFT code, PBEsol+U search for the lowest filling of the orbitals, 2 runs (14 atoms, 2×2×2 k-mesh, spin-polarised, light settings): 8 to 11 s each on 4 vCPUs (Intel Xeon).", "Our DFT code, PBEsol+U relaxation (14 atoms, 4×4×4 k-mesh, spin-polarised, 4 steps): 74 s on 4 vCPUs (Intel Xeon).", "Our DFT code, PBEsol+U single point with band energies, 2 runs (14 atoms, 5×5×5 k-mesh, spin-polarised): 32 s (bands at 19 k-points) and 53 s (bands at 33 k-points) on 4 vCPUs (Intel Xeon).", "Our DFT code, PBEsol+U DFPT Γ-point phonons, permittivity and Born charges with their ground state (14 atoms, 5×5×5 k-mesh, 10×10×10 k-mesh for the field's response in a reduced basis, spin-polarised): 9.9 min on 32 vCPUs (Intel Xeon).", "Together these used 22 vCPU-hours."]}}